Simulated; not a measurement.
{"formula": "Sc2H4S", "space_group": "R-3m", "property": "Bader charges", "method": {"name": "r²SCAN, with Bader's analysis of the density", "program": "our DFT code", "known_error": "In our tests on over 100 crystals, our DFT code's and VASP's mean charges of an element differed by 0.01 e in the median, and by about 0.3 e at most, in perchlorates, where our DFT code's match a calculation with all the electrons."}, "notes": ["A Bader charge is not an oxidation state: in a salt it's usually smaller, and in an alloy it also counts how the atoms share the space.", "Our own script averages the atoms' charges, and gives any maximum of the density on a bond between two like atoms of a non-metal or metalloid to those atoms.", "Electrons between the atoms, as in an electride, count as an atom's unless the density has a maximum there."], "caution": "The crystal's structure or ground state is in some doubt; see the notes after the results.", "structure": {"cell": {"a": 3.436, "c": 19.682}, "sites": [["Sc", "6c", 0, 0, 0.2424], ["H", "6c", 0, 0, 0.1383], ["H", "6c", 0, 0, 0.4338], ["S", "3a", 0, 0, 0]], "relaxed_in": "r²SCAN", "starting_structure": "a calculated one from the Alexandria database"}, "values": {"mean_charges_e": {"Sc": 1.81, "H": -0.59, "S": -1.25}, "mean_basin_volumes_Å3": {"Sc": 9.5, "H": 6.6, "S": 21.6}}, "ground_state": {"method": "r²SCAN", "program": "our DFT code", "energy_above_hull_meV_per_atom": 8, "magnetic_order": "none"}, "notes_on_the_results": {"notes": ["The remaining notes are on the crystal's structure and ground state.", "The ground state's bands, in r²SCAN, touch or overlap only slightly, and that functional can close a real gap."]}, "run_times": {"this_property": ["Our DFT code, r²SCAN single point with Bader charges (7 atoms, 1,372 k-points): 8 s on 4 vCPUs (Intel Xeon)."]}}